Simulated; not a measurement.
{"formula": "Rb2FeCl4", "space_group": "I4/mmm", "property": "Bader charges", "method": {"name": "r²SCAN+U+rVV10 (U = 2.5 eV on Fe), with Bader's analysis of the density", "program": "our DFT code", "known_error": "In our tests on over 100 crystals, our DFT code's and VASP's mean charges of an element differed by 0.01 e in the median, and by about 0.3 e at most, in perchlorates, where our DFT code's match a calculation with all the electrons."}, "notes": ["A Bader charge is not an oxidation state: in a salt it's usually smaller, and in an alloy it also counts how the atoms share the space.", "Our own script averages the atoms' charges, and gives any maximum of the density on a bond between two like atoms of a non-metal or metalloid to those atoms.", "The remaining notes are on the crystal's structure and ground state.", "In our tests on five chlorides and bromides, the gap in r²SCAN with a U was up to 1.5 eV too narrow.", "r²SCAN+U+rVV10 can choose the wrong magnetic order, or give one to a crystal that really has none."], "caution": "The crystal's structure or ground state is in some doubt; see the notes after the results.", "structure": {"cell": {"a": 4.991, "c": 15.836}, "sites": [["Rb", "4e", 0, 0, 0.3602], ["Fe", "2a", 0, 0, 0], ["Cl", "4c", 0, 0.5, 0], ["Cl", "4e", 0, 0, 0.1553]], "relaxed_in": "r²SCAN+U+rVV10 (U = 2.5 eV on Fe)", "starting_structure": "a calculated one from the Alexandria database"}, "values": {"mean_charges_e": {"Rb": 0.87, "Fe": 1.37, "Cl": -0.78}, "mean_basin_volumes_Å3": {"Rb": 27.8, "Fe": 10.8, "Cl": 31.4}}, "ground_state": {"method": "r²SCAN+U+rVV10", "program": "our DFT code", "energy_above_hull_meV_per_atom": 0, "magnetic_order": "antiferromagnetic"}, "notes_on_the_results": {"notes": ["The basins leave out 3% of the cell, where the density is under 0.001 electrons per bohr³.", "The remaining notes are on the crystal's structure and ground state.", "Only estimates put some other structures of this formula higher, so one may still be lower. They rest on stored DFT results in our DFT code's r²SCAN+U, shifted by a fit to the scale of our DFT code's r²SCAN+U+rVV10. Only the shift depends on structures that a learned potential relaxed."]}, "run_times": {"this_property": ["Our DFT code, r²SCAN+U+rVV10 single point with Bader charges (14 atoms, 120 k-points, spin-polarised): 18 s on 16 vCPUs (AMD EPYC)."]}}